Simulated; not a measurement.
{"formula": "BaMo(AsO4)2", "space_group": "P-3", "property": "effective masses", "method": {"name": "r²SCAN+U without spin–orbit coupling or phonons, as the bare bands' conductivity masses, averaged over each edge's carriers at 300 K", "program": "The DFT code and BoltzTraP2 26.3.1"}, "notes": ["A carrier's mass is the harmonic mean over directions.", "The distance to the next band is the least at one k-point, among the states within 0.1 eV of the edge.", "The masses are averaged over magnetic domains.", "The moments are held in their order, which a real crystal may have lost at 300 K. Another order, even of nearly the same energy, can halve or double a heavy mass.", "Values are capped at 50 mₑ. A heavier mass is only rough, and the interpolation's noise can make it far too light.", "These masses can depend strongly on the U, and with the same U two codes differed by a quarter in one of our tests. Real carriers in such a crystal may hop as small polarons, which are left out.", "The remaining notes are on the crystal's structure and ground state.", "The gap in r²SCAN+U may be too narrow, but a U on Mo or W can also open a gap in a crystal that is really a metal.", "r²SCAN+U can choose the wrong magnetic order, or give one to a crystal that really has none."], "caution": "Some of these results are doubtful; see the notes after them.", "structure": {"cell": {"a": 5.048, "c": 7.921}, "sites": [["Ba", "1a", 0, 0, 0], ["Mo", "1b", 0, 0, 0.5], ["As", "2d", "1/3", "2/3", 0.2746], ["O", "2d", "1/3", "2/3", 0.0649], ["O", "6g", 0.034, 0.3289, 0.3407]], "relaxed_in": "r²SCAN+U (U = 2.7 eV on Mo)", "starting_structure": "a calculated one from the Alexandria database"}, "values": {"electron_mass_mₑ": 50, "electron_masses_by_direction_mₑ": {"in the ab plane": 34, "along c": "over 50"}, "electron_density_of_states_mass_mₑ": 14, "effective_density_of_conduction_states_at_300_K_per_cm3": 1.4e+21, "distance_to_the_next_conduction_band_of_its_spin_eV": 1.1, "hole_mass_mₑ": 9.1, "hole_masses_by_direction_mₑ": {"in the ab plane": 6.6, "along c": 41}, "hole_density_of_states_mass_mₑ": 13, "effective_density_of_valence_states_at_300_K_per_cm3": 1.2e+21, "distance_to_the_next_valence_band_of_its_spin_eV": 0.03}, "ground_state": {"method": "r²SCAN+U", "program": "dft", "energy_above_hull_meV_per_atom": 16, "magnetic_order": "antiferromagnetic"}, "notes_on_the_results": {"notes": ["Electrons: 33.7 mₑ in the ab plane and 990 along c, with a harmonic mean of 49.7. Their density-of-states mass, with all bands and valleys, is 14.4 mₑ. At the edge's own wavevector, the next band of its spin lies 1.10 eV higher. Among the states within 0.1 eV of the edge, that vertical distance is no smaller.", "The magnetic cell is twice as large as the crystal's primitive cell. That folds the bands, so the next band can be the same one, brought from another wavevector."], "on_the_method": {"known_error": "We have no test on magnets or on bands as narrow as its electrons' and holes', whose masses depend strongly on the functional and the U, and whose real carriers often hop as small polarons."}}, "run_times": {"this_property": ["r²SCAN+U single point with band energies, 5 runs (24 atoms, 144 k-points, spin-polarised): from 52 s (bands at 82 k-points) to 2.1 min (bands at 320 k-points) on 16 vCPUs (AMD EPYC), summing to 8.0 min.", "BoltzTraP2, band interpolation and Boltzmann transport (24 atoms, 6 bands, 524 irreducible k-points): 7 s on 4 vCPUs (Intel Xeon).", "Together these used 2.1 vCPU-hours."]}}